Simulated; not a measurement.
{"formula": "BaYF5", "space_group": "C2/c", "property": "band gap", "method": {"name": "HSE06, without phonons or spin–orbit coupling, but for the values that name the coupling", "program": "dft"}, "caution": "The crystal's structure or ground state is in some doubt; see the notes after the results.", "values": {"band_gap_eV": 9.58, "gap_type": "direct", "valence_top_at": "Γ", "conduction_bottom_at": "Γ", "least_direct_gap_eV": 9.58, "band_gap_with_spin_orbit_eV": 9.57}, "structure": {"cell": {"a": 4.424, "b": 16.165, "c": 5.865, "beta": 92.67}, "sites": [["Ba", "4e", 0, 0.1726, 0.25], ["Y", "4e", 0, 0.4262, 0.25], ["F", "4e", 0, 0.882, 0.25], ["F", "8f", 0.0112, 0.3162, 0.011], ["F", "8f", 0.227, 0.4655, 0.5934]], "relaxed_in": "r²SCAN", "starting_structure": "a calculated one from the Materials Project"}, "ground_state": {"method": "r²SCAN", "program": "dft", "energy_above_hull_meV_per_atom": 8, "band_gap_eV": 8.16, "magnetic_order": "none"}, "notes_on_the_results": {"notes": ["The gap with spin–orbit coupling is HSE06's, less the 0.01 eV that the coupling takes from the gap in r²SCAN on this structure.", "The remaining notes are on the crystal's structure and ground state.", "Learned potentials relaxed some other structures of this formula and put them higher, and DFT didn't calculate them, so one may still be lower."], "on_the_method": {"known_error": "In our tests on 19 halides to which it gave over 6 eV, HSE06 was 2 eV narrower than the measured gap on average."}}, "run_times": {"this_property": ["HSE06 single point with band energies (14 atoms, 36 k-points, bands at 6 k-points): 24 s on 16 vCPUs (AMD EPYC).", "r²SCAN+SOC single point with band energies (14 atoms, 40 k-points, with a search for the band edges over many further k-points): 16 s on 16 vCPUs (AMD EPYC).", "Together these used 11 vCPU-minutes.", "Of these, the runs added for a study of the band edges with spin–orbit coupling (methods run: r²SCAN+SOC) used 4.3 vCPU-minutes.", "A calculation may also rest on runs that weren't added for it."]}}